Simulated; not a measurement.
{"formula": "CuMnWO6", "space_group": "P4_2nm", "property": "magnetic ground state among collinear orders", "method": {"name": "r²SCAN+U (U = 1.7 eV on Mn and 3 eV on W)", "program": "dft", "known_error": "On oxides and halides with a U in our tests, it told rightly whether a magnet has a net moment or is an antiferromagnet in 158 of 184, missed measured ordered moments by 0.3 μB on average, and gave an order to 10 of 11 that really have none. Its competing phases and elements may have used any of our builds. Put on one zero, their energies agreed within 0.13 meV per atom in nine of ten, but about one magnetic run in fifty ended in another state."}, "notes": ["The moments are spins alone, and a site's is that within a sphere whose radius is about 0.4 of its atom's shortest bond.", "A label such as O1 counts that element's sites, in the structure's order.", "The values with spin–orbit coupling rest on a further run, with no atom moved and the spins started along c. All the others leave it out.", "r²SCAN binds monovalent Cu in oxides too weakly against divalent Cu and the metal, by about 0.1 eV for each Cu atom in our test against measurement. So it makes Cu₂O unstable against CuO and Cu, though the real one is stable."], "caution": "Some of these results are doubtful; see the notes after them.", "structure": {"cell": {"a": 4.594, "c": 8.765}, "sites": [["Cu", "2a", 0, 0, 0], ["Mn", "2a", 0, 0, 0.331], ["W", "2a", 0, 0, 0.6667], ["O", "4c", 0.1847, 0.1847, 0.4968], ["O", "4c", 0.201, 0.201, 0.1705], ["O", "4c", 0.206, 0.206, 0.8218]], "relaxed_in": "r²SCAN+U (U = 1.7 eV on Mn and 3 eV on W)", "starting_structure": "a calculated one from the Alexandria database"}, "values": {"magnetic_order": "ferrimagnetic", "kind_of_order_is_decided_in_this_method": true, "net_moment_μB_per_formula_unit": 2.0, "magnetisation_T": 0.25, "site_moments_μB": {"Cu": -0.74, "Mn": 2.71, "W": 0.07, "O1": -0.06, "O2": -0.09, "O3": -0.11}, "with_spin_orbit": {"sizes_of_spin_moments_μB": {"Cu": 0.73, "Mn": 2.71}, "net_spin_moment_μB_per_formula_unit": 2.0}, "without_it_on_the_same_k_points": {"sizes_of_spin_moments_μB": {"Cu": 0.73, "Mn": 2.71}, "net_spin_moment_μB_per_formula_unit": 2.0}, "list_of_orders": [{"order": "the ground state's order (spins opposed in all of the Cu–Mn pairs at 2.87 Å, all at 3.58 Å and none of the Cu–Cu pairs at 4.61 Å)", "energy_meV_per_magnetic_atom": -42}, {"order": "spins opposed in none of the Cu–Mn pairs at 2.87 Å, half at 3.58 Å and all of the Cu–Cu pairs at 4.61 Å", "energy_meV_per_magnetic_atom": -29}, {"order": "spins opposed in none of the Cu–Mn pairs at 2.87 Å, all at 3.58 Å and none of the Cu–Cu pairs at 4.61 Å", "energy_meV_per_magnetic_atom": -24}, {"order": "parallel spins", "energy_meV_per_magnetic_atom": 0}]}, "ground_state": {"method": "r²SCAN+U", "program": "dft", "energy_above_hull_meV_per_atom": 56}, "notes_on_the_results": {"notes": ["By their coarse meshes of k-points, the list's energies can be several meV off.", "Spins are opposed in all of the Cu–Mn pairs at 2.90 Å and in all at 3.57 Å.", "This is the lowest state found from 20 collinear starts. The list's distances and energies, per Cu or Mn atom, are from rougher runs with fewer k-points, on the structure relaxed from parallel spins. With the two compared states relaxed and with the full k-points, this state lies 45 meV per Cu or Mn atom below parallel spins. The list leaves out further states, from −19.3 up.", "The electrons with a U may settle in several states, and this is the lowest that a search found in this cell.", "The crystal has moments on Cu, which has no U, and in our tests on such compounds so narrow a gap in r²SCAN+U was typically a seventh of HSE06's."]}}